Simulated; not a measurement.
{"formula": "Ti3V3Ir2", "space_group": "Pmm2", "property": "magnetic moments under pressure", "method": {"name": "r²SCAN, from cells of slightly less and more volume with the shape and atoms relaxed, at 0 K", "program": "dft", "known_error": "In our tests of r²SCAN on three strongly magnetic metals, the net moment's fall with pressure was within 12% of the measured one in two of them, but three times too small in YFe₂, and in 29 crystals whose d ln m/d ln V was 1 or more, another meta-GGA found no magnetic order in half, and typically differed by a factor of two in the rest."}, "notes": ["The values leave out spin–orbit coupling."], "caution": "The crystal's structure or ground state is in some doubt; see the notes after the results.", "structure": {"cell": {"a": 4.822, "b": 4.934, "c": 4.868}, "sites": [["Ti", "1a", 0, 0, 0], ["Ti", "2h", 0.5, 0.2514, 0.2517], ["V", "1a", 0, 0, 0.5053], ["V", "2f", 0.2493, 0.5, 0.7531], ["Ir", "1b", 0, 0.5, 0.2552], ["Ir", "1c", 0.5, 0, 0.7485]], "relaxed_in": "r²SCAN", "starting_structure": "a calculated one from the Open Quantum Materials Database"}, "values": {"log_moment_slope_with_log_volume": 5.79, "hydrostatic_bulk_modulus_GPa": 207}, "ground_state": {"method": "r²SCAN", "program": "dft", "energy_above_hull_meV_per_atom": 61, "magnetic_order": "antiferromagnetic", "kind_of_order_is_decided_in_this_method": false}, "notes_on_the_results": {"notes": ["With 2% less and more volume (steps of 0.02 in ln V), and the shape and atoms relaxed, in the same magnetic order, the pressure changes by +4.32 and −3.96 GPa, which is a bulk modulus of 207 GPa. Each 1% of volume changes a by 0.26%, b by 0.37% and c by 0.37%.", "The integral of the spin density's size, which is 0.20 μB per atom, changes by −11.43% when squeezed and by +11.72% when stretched, so d ln m/d ln V is 5.79.", "The remaining notes are on the crystal's structure and ground state.", "The magnetic order is undecided, since the lowest states are too close to rank with confidence. DFT often gives a metal weak moments that the real one lacks, so this one's may not be real."]}, "run_times": {"this_property": ["r²SCAN relaxation in a fixed cell, 6 runs (16 atoms, 392 k-points, spin-polarised): from 1.9 min (2 steps) to 3.0 min (4 steps) on 16 vCPUs (Intel Xeon), summing to 14 min."]}}